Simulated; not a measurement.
{"formula": "GaCrAsO6", "space_group": "P4_2nm", "property": "piezoelectric response", "method": {"name": "r²SCAN+U (U = 1 eV on Cr), from the Berry phases and stresses of strained cells, the Born charges and the vibrations at Γ, at 0 K", "program": "dft", "known_error": "In our tests of r²SCAN on three crystals like wurtzite, d₃₃ was 2 to 20% from the measured one, and a soft crystal's coefficients, or those whose electrons' and atoms' parts largely cancel, can be much further off; none of those tests was on a magnet."}, "notes": ["The remaining notes are on the crystal's structure and ground state.", "r²SCAN+U can choose the wrong magnetic order, or give one to a crystal that really has none."], "structure": {"cell": {"a": 4.417, "c": 8.721}, "sites": [["Ga", "2a", 0, 0, 0], ["Cr", "2a", 0, 0, 0.3307], ["As", "2a", 0, 0, 0.6647], ["O", "4c", 0.1882, 0.1882, 0.5043], ["O", "4c", 0.1957, 0.1957, 0.8239], ["O", "4c", 0.206, 0.206, 0.1684]], "relaxed_in": "r²SCAN+U (U = 1 eV on Cr)", "starting_structure": "a calculated one from the Alexandria database"}, "values": {"largest_longitudinal_e_C_per_m2": null, "largest_longitudinal_d_pC_per_N": null, "largest_shear_d_pC_per_N": null, "size_of_hydrostatic_d_pC_per_N": null, "largest_longitudinal_g_mV_m_per_N": null, "largest_thickness_coupling_k2_percent": null, "largest_shear_thickness_coupling_k2_percent": null, "largest_clamped_film_e31f_C_per_m2": null, "largest_harvesting_figure_GPa": null, "e_C_per_m2": null, "d_pC_per_N": null}, "ground_state": {"method": "r²SCAN+U", "program": "dft", "energy_above_hull_meV_per_atom": 36, "magnetic_order": "ferromagnetic"}, "notes_on_the_results": {"notes": ["No reliable coefficients were found. A vibration at Γ is imaginary, at 110i cm⁻¹, so in r²SCAN+U the crystal would distort, unless zero-point motion or heat holds it. The response to a strain is given only at a minimum. That vibration's kinetic energy is 50% O, 31% As and 19% Ga. Moving the atoms along the vibration at 110i cm⁻¹ would lower the space group to Cm or Pc, or further, depending on how its components are combined.", "The remaining notes are on the crystal's structure and ground state.", "In our tests on oxides of tetravalent or pentavalent Cr, so narrow a gap in r²SCAN with a U was typically a quarter of HSE06's. So it may be several times too narrow, though the only one that we could set against measurement was too wide."]}, "run_times": {"this_property": ["r²SCAN+U finite-difference Γ-point phonons with their ground state (18 atoms, 216 k-points, spin-polarised): 6.4 min on 16 vCPUs (AMD EPYC).", "r²SCAN+U single point with Berry-phase polarisation, 22 runs (18 atoms, 405 k-points, spin-polarised): 17 to 90 s each on 16 vCPUs (AMD EPYC), summing to 18 min.", "HSE06 single point (18 atoms, 75 k-points, spin-polarised): 2.1 min on 16 vCPUs (AMD EPYC).", "HSE06 DFPT permittivity and Born charges with their ground state (18 atoms, 75 k-points, further k-points of its own for the field's response, spin-polarised): 3.8 min on 32 vCPUs (AMD EPYC).", "Together these used 9.1 vCPU-hours."]}}